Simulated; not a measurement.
{"formula": "SnO2", "space_group": "P4_2/mnm", "property": "relaxed structure and ground state", "method": {"name": "PBE0", "program": "dft", "in_general": "The crystal is relaxed with density functional theory in a plane-wave PAW code, using PBE0, a hybrid functional with a quarter of exact exchange, with spin. DFT starts from a learned potential's guess (PET-MAD or PET-OMat) where that lies near the starting structure, and from the starting structure too where the guess goes far. A few collinear magnetic orders are tried wherever a moment survives, and the relaxation keeps the starting symmetry unless such an order lowers it. All this is at 0 K, for perfectly ordered crystals, without zero-point energy, spin–orbit coupling, a Hubbard U or long-range dispersion forces. Here r²SCAN relaxes each crystal first and searches its magnetic orders. PBE0 then relaxes it again on a coarser k-mesh, and its energy is corrected to the usual mesh by the change that r²SCAN shows between the two. In HSE06, where we tested it, that leaves an error of about 2 meV per atom in an insulator, and up to 20 in a metal. Where both functionals give a crystal no moments and a gap of over 0.15 eV, and r²SCAN shows that the coarser mesh displaces its structure, that is corrected in the same way."}, "values": {"volume_Å3_per_atom": 12.01, "density_g_per_cm3": 6.95, "formation_energy_eV_per_atom": -1.696, "band_gap_eV": 3.65, "least_direct_gap_eV": 3.65, "magnetic_order": "none"}, "structure": {"cell": {"a": 4.753, "c": 3.189}, "sites": [["Sn", "2a", 0, 0, 0], ["O", "4f", 0.3061, 0.3061, 0]], "relaxed_in": "PBE0", "starting_structure": "a measured one from the Crystallography Open Database", "before_relaxation": {"space_group": "P4_2/mnm", "cell": {"a": 4.737, "c": 3.186}, "sites": [["Sn", "2a", 0, 0, 0], ["O", "4f", 0.3056, 0.3056, 0]]}}, "measured": ["Measured at an unlisted temperature: a = 4.737 Å and c = 3.186 Å (Bolzan et al., Acta Crystallographica B, 1997; COD 2101853). The relaxed volume is 0.8% larger. In the measured cell, the relaxed fractional coordinates put every atom within 0.01 Å of its measured place."], "notes_on_the_results": {"notes": ["Relaxed SnO₂: space group P4_2/mnm, 6 atoms in the primitive cell, 12.01 Å³ per atom, 6.95 g/cm³", "Neighbours: Sn has 6 O at 2.06 Å [SnO₆ octahedron, angles 79 to 101°]. O has 3 Sn at 2.06 Å. The shortest Sn–Sn distance is 3.19 Å.", "Formation energy: −1.696 eV per atom, from grey Sn (space group Fd-3m) and O₂ molecules.", "Magnetism: no moments.", "r²SCAN had relaxed the crystal to 12.09 Å³ per atom.", "Band gap (PBE0): 3.65 eV, direct, at Γ. On this structure r²SCAN's gap is 1.86 eV, and direct."]}, "run_times": {"this_calculation": ["r²SCAN single point, 4 runs (6 atoms): from 2 s (64 k-points) to 7 s (175 k-points, spin-polarised) on 4 vCPUs (Intel Xeon), summing to 16 s.", "r²SCAN relaxation (6 atoms, 175 k-points, 4 steps): 6 s on 4 vCPUs (Intel Xeon).", "PBE0 relaxation (6 atoms, 64 k-points, 5 steps): 53 s on 16 vCPUs (Intel Xeon).", "r²SCAN single point with band energies, 2 runs (6 atoms, 175 k-points): 2 s (bands at 3 k-points) and 13 s (bands at 93 k-points) on 4 vCPUs (Intel Xeon).", "PBE0 single point (6 atoms, 175 k-points): 18 s on 16 vCPUs (Intel Xeon).", "Together these used 21 vCPU-minutes."]}}